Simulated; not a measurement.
{"formula": "SrZr4(AsO4)6", "space_group": "R-3", "property": "refractive index and optical absorption", "method": {"name": "r²SCAN by independent particles, moved to HSE06's gap, without excitons, local fields, phonons or spin–orbit coupling", "program": "dft", "known_error": "In our tests on 54 crystals with direct gaps over 1.2 eV, it missed the refractive index measured below the gap by 3% on average, while Abbe numbers were about a quarter too high, and absorption near the edge was often only half the measured."}, "notes": ["The onsets share the error of HSE06's gap. In our tests on 19 crystals other than halides to which it gave over 6 eV, HSE06 missed the measured gap, mostly an edge of absorption, by 0.65 eV on average, and was usually too narrow.", "Coordinates of k are in the reciprocal axes of the conventional cell.", "The remaining notes are on the crystal's structure and ground state.", "The gap in r²SCAN is typically 20 to 30% too narrow, by our tests."], "values": {"refractive_index_at_long_wavelengths": 1.71, "electronic_permittivity": 2.91, "refractive_index_at_589_nm": 1.73, "refractive_index_at_589_nm_by_polarisation": {"across c": 1.72, "along c": 1.73}, "birefringence_at_long_wavelengths": 0.01, "birefringence_at_589_nm": 0.01, "abbe_number": 46, "onset_of_direct_absorption_at_1_per_μm_eV": 6.43, "onset_above_band_gap_eV": 0.03, "onset_of_direct_absorption_at_10_per_μm_eV": 6.87, "direct_absorption_at_589_nm_per_μm": 0, "efficiency_of_an_ideal_solar_cell_0.5_μm_thick_by_direct_absorption_percent": 0.0}, "structure": {"cell": {"a": 8.992, "c": 24.056}, "sites": [["Sr", "3a", 0, 0, 0], ["Zr", "6c", 0, 0, 0.1469], ["Zr", "6c", 0, 0, 0.3561], ["As", "18f", 0.0073, 0.287, 0.7477], ["O", "18f", 0.0131, 0.1811, 0.0862], ["O", "18f", 0.0019, 0.8111, 0.192], ["O", "18f", 0.0727, 0.2191, 0.4016], ["O", "18f", 0.0805, 0.216, 0.696]], "relaxed_in": "r²SCAN", "starting_structure": "a calculated one from the Materials Project"}, "ground_state": {"method": "r²SCAN", "program": "dft", "energy_above_hull_meV_per_atom": 0, "magnetic_order": "none"}, "notes_on_the_results": {"notes": ["Every transition is moved up by 1.25 eV, which makes the least direct gap 6.42 eV, as in HSE06. That is also its band gap, to within 0.02 eV.", "The transition across r²SCAN's least direct gap, at a point near k = (0.7, −0.34, 0.06), is weak: its Kane energy 2|p|²/m is 0.04 eV, as a mean over polarisations (0.01 across c and 0.09 along c). The first transition at that point whose mean Kane energy is 1 eV or more lies 0.90 eV higher.", "The polarisations' onsets lie close together: their spread, from where one reaches 1 per μm to where all do, is 0.03 eV.", "Up to 13 eV, the mean ε₂, smoothed, has peaks of 4.4 at 7.8 eV and 3.0 at 11.4 eV."]}, "run_times": {"this_property": ["HSE06 single point with band energies (35 atoms, 16 k-points, bands at 2 k-points): 48 s on 16 vCPUs (AMD EPYC).", "r²SCAN single point with independent-particle optics, 2 runs (35 atoms, 50 k-points): 15 s (1 k-point for the optics, 96 empty bands) and 5.0 min (140 empty bands) on 16 vCPUs.", "Together these used 96 vCPU-minutes."]}}